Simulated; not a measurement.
{"material": "amorphous SiO₂/largely crystalline HfO₂ with an oxide layer of 75% Ac and 25% Pm", "family": "dipole layers between amorphous silica and largely crystalline hafnia", "design": {"dopant": "Ac", "codopant": "Pm", "share": 25}, "added_cations_1e14_per_cm2": {"Ac": 5.44, "Pm": 1.81}, "method": "Learned potentials made this structure. NEP89 quenched the two films, and PET-MAD relaxed them, and then, with every mass set to 25 u, melted the middle of the stack at 5000 K, held it at 3200 K for 4.5 ps, cooled it to 1400 K in 9 ps and then to 100 K, and relaxed it. r²SCAN in our DFT code at 500 eV (PAW, Γ point, dipole correction) then relaxed it for up to 12 steps, towards 0.12 eV/Å. Atoms tagged 0 stayed where the potentials put them, and those tagged 2 moved as one body. The undoped stacks' and crystalline oxides' values were calculated beforehand in our DFT code, with the same PAW files. A threshold shift is the vacuum step of a blank, which is the same stack with a layer of HfO₂, less this stack's. The learned potential is poor for open 4f shells, so it melted La in place of Pm, and only the DFT relaxation tells the two apart. There Pm is trivalent, with its 4f electrons held in the core, so their levels are left out of the gap.", "check_against_measurements": "This method missed its check: for six elements, differences between mean shifts were 0.32 V off, where 0.25 was allowed and predicting no change gives 0.44. That supports a large change's direction, and not its size. The other quantities are unchecked. No measured shift was compared for Ac. No measured shift was compared for Pm.", "limits": "There is no silicon channel, gate metal or fixed charge, and the layer was put at the interface by hand. The potentials have no explicit long-range electrostatics. PET-MAD's energies favour large dipoles more than r²SCAN's do, so it probably exaggerates differences between layers. The slab's free faces can set its gap. The melt's height is fixed by an assumed volume for each oxide, which the added thickness mostly repeats.", "note": "This is one small glass. Its step scatters from glass to glass by 0.6 to 1.2 V, depending on the layer, so only the mean of many is a prediction. A state's shares are as our DFT code divides it among the atoms, and another division would give other shares.", "caution": "Some of these results are doubtful; see the notes after them.", "zero_of_the_shifts": "The blank only adds HfO₂ to HfO₂, which should shift nothing, yet its vacuum step lies 0.26 ± 0.05 V from that of the stack with no layer, for an unknown cause. So the zero of these shifts is unsure by about that much, and those from the blank were mostly more negative than the measured ones.", "threshold_shift_of_all_cells_V": {"mean": -0.536, "standard_error": 0.059, "cells": 127, "mean_from_the_stack_with_no_layer": -0.267}, "r2SCAN": {"vacuum_step_hafnia_less_silica_eV": 0.282, "slab_gap_eV": 3.011, "highest_filled_state_shares": {"Si": 0.0, "O": 0.81, "Hf": 0.01, "Ac": 0.18, "Pm": 0.0}, "lowest_empty_state_shares": {"Si": 0.18, "O": 0.54, "Hf": 0.0, "Ac": 0.01, "Pm": 0.27}, "threshold_shift_V": -1.53, "largest_force_left_eV_per_angstrom": 0.078, "dopants": {"Ac": {"effective_coordination_number": 5.52, "oxygen_bond_angstrom": 2.525, "share_of_its_oxygens_on_Si": 0.41, "share_of_its_oxygens_on_Hf": 0.63}, "Pm": {"effective_coordination_number": 4.16, "oxygen_bond_angstrom": 2.29, "share_of_its_oxygens_on_Si": 0.9, "share_of_its_oxygens_on_Hf": 0.0}}, "Si_O_Si_bridges": 42, "oxygens_on_one_Si": 12, "O_O_bonds": 0}, "structure_from_the_learned_potentials": {"cell_angstrom": [10.5, 10.5, 30.0], "elements": "Si O O O O O O Si O Si O O Si O Si Si O O O O O O O Si O Si Si Si O Si O O Si O Si O O O Si Si O O O O O O Si Si O O O O O O Si Si O O O O O Si Si O O O O Si O Si O Si Hf O O Hf O O Hf Hf Hf O O Hf O O Hf O O O O O O Hf Hf O O Hf O O O O O O O O Hf O O Hf O O Hf Hf O O Hf O O O O O O Hf O Hf O O O Hf O O O Hf Hf Hf Hf O O O O O Hf Hf Ac O O O O Ac O O O O Ac Ac Pm O O O Ac Pm O Ac", "tags": "11101010101011101001100101010110001111101001011000011100110100110100000121111222111222112121221211121112111222122122121122212111121221212121222211111111111111111111", "positions_angstrom": [[10.377, 5.849, 11.856], [10.307, 2.536, 11.937], [10.145, 3.651, 15.954], [4.388, 4.452, 6.25], [0.993, 9.746, 12.234], [7.135, 4.186, 6.183], [9.676, 0.694, 13.509], [8.097, 5.47, 6.559], [4.138, 1.694, 14.717], [2.338, 1.19, 5.994], [6.523, 1.334, 9.987], [5.652, 2.505, 7.628], [5.482, 6.249, 9.249], [6.97, 6.52, 9.97], [9.238, 1.262, 12.033], [0.326, 8.301, 8.62], [7.773, 2.11, 12.222], [5.387, 7.601, 8.228], [7.51, 8.94, 7.161], [9.019, 0.188, 10.925], [2.198, 5.354, 13.861], [2.685, 3.723, 7.962], [7.8, 0.941, 7.752], [3.781, 2.043, 11.25], [9.202, 10.196, 5.606], [6.763, 2.612, 11.017], [0.176, 9.542, 5.937], [6.17, 5.06, 15.253], [9.549, 5.746, 5.858], [0.486, 10.154, 13.735], [3.111, 8.253, 11.817], [5.148, 8.707, 5.966], [6.307, 1.23, 8.399], [0.181, 9.492, 7.551], [1.562, 8.477, 11.373], [3.512, 1.818, 9.673], [9.413, 8.233, 9.402], [4.356, 6.008, 10.298], [8.066, 5.307, 9.709], [5.132, 10.328, 6.222], [9.777, 5.461, 13.288], [1.743, 5.409, 6.022], [5.978, 4.854, 8.464], [2.586, 3.024, 11.779], [0.517, 6.892, 7.829], [5.207, 2.858, 11.509], [4.485, 8.704, 12.615], [0.481, 6.482, 6.255], [0.49, 7.967, 5.47], [2.345, 2.781, 5.537], [3.814, 0.568, 5.677], [5.7, 9.152, 11.692], [1.484, 8.628, 9.75], [0.992, 4.814, 11.264], [2.765, 4.144, 6.392], [6.256, 7.944, 6.897], [7.481, 3.86, 10.308], [1.758, 0.622, 14.267], [8.501, 5.274, 8.134], [3.632, 0.778, 12.208], [6.557, 0.323, 5.559], [7.849, 10.387, 6.49], [3.379, 0.618, 13.85], [9.236, 5.713, 10.709], [1.267, 0.123, 5.365], [1.024, 2.606, 9.69], [5.297, 0.058, 7.848], [2.272, 2.344, 8.708], [1.971, 1.234, 7.578], [5.749, 4.013, 7.074], [7.004, 6.656, 6.279], [1.063, 3.236, 11.178], [10.006, 2.21, 24.2], [1.922, 0.322, 20.984], [6.944, 7.512, 20.855], [0.735, 5.803, 20.541], [9.392, 8.998, 19.072], [3.608, 3.958, 24.626], [2.166, 7.457, 23.105], [4.757, 5.707, 24.193], [3.234, 3.912, 19.05], [7.227, 2.018, 18.745], [3.431, 7.484, 16.835], [10.004, 5.709, 24.208], [6.006, 5.708, 22.608], [6.048, 0.457, 24.574], [0.739, 2.022, 20.517], [2.422, 3.742, 17.161], [8.857, 7.46, 24.635], [6.994, 5.786, 18.933], [8.86, 0.466, 24.635], [4.323, 8.776, 19.535], [8.858, 3.958, 24.63], [4.755, 9.204, 24.198], [0.438, 9.126, 20.506], [0.756, 9.202, 22.623], [10.055, 2.329, 18.924], [5.034, 7.672, 15.58], [7.142, 3.944, 20.937], [0.799, 3.96, 24.573], [4.771, 0.614, 20.393], [1.644, 5.87, 18.713], [9.522, 5.251, 19.771], [3.284, 9.206, 22.811], [9.935, 7.408, 20.916], [1.723, 9.15, 18.882], [2.996, 7.416, 18.807], [8.535, 2.21, 22.811], [0.8, 0.459, 24.573], [7.421, 7.459, 23.101], [6.125, 9.257, 15.929], [3.608, 7.457, 24.625], [10.007, 9.208, 24.21], [5.833, 5.497, 20.51], [8.534, 9.211, 22.824], [3.28, 5.708, 22.81], [8.601, 0.503, 19.054], [0.763, 2.208, 22.617], [4.579, 3.843, 20.755], [7.257, 0.525, 20.956], [0.754, 5.712, 22.621], [3.287, 2.206, 22.816], [6.049, 3.964, 24.573], [5.934, 2.32, 20.368], [3.609, 0.455, 24.629], [6.055, 9.416, 20.415], [6.898, 3.81, 16.034], [4.59, 5.368, 15.352], [1.707, 3.956, 20.807], [7.422, 0.46, 23.107], [2.006, 7.46, 20.888], [8.533, 5.71, 22.82], [6.048, 7.454, 24.569], [8.568, 7.065, 19.403], [7.419, 3.96, 23.101], [3.18, 0.093, 19.282], [4.755, 2.207, 24.206], [6.978, 9.677, 18.679], [6.009, 2.214, 22.623], [4.197, 5.841, 19.29], [0.798, 7.46, 24.583], [6.009, 9.203, 22.616], [2.17, 3.957, 23.1], [2.172, 0.456, 23.102], [1.526, 5.583, 15.922], [9.946, 0.432, 20.637], [0.608, 7.271, 11.851], [4.904, 7.412, 13.543], [3.967, 9.594, 13.949], [4.08, 5.248, 12.686], [6.743, 6.551, 15.749], [4.794, 2.77, 18.536], [2.213, 1.989, 19.148], [9.156, 6.754, 17.507], [8.566, 8.73, 16.334], [5.484, 1.298, 16.704], [8.697, 3.721, 14.135], [6.575, 4.736, 13.698], [9.211, 0.475, 17.122], [0.039, 9.082, 14.805], [8.48, 4.054, 17.972], [7.559, 9.081, 10.172], [3.424, 0.432, 17.366], [1.052, 1.759, 16.824]]}, "structure_after_r2SCAN": {"cell_angstrom": [10.5, 10.5, 30.0], "elements": "Si O O O O O O Si O Si O O Si O Si Si O O O O O O O Si O Si Si Si O Si O O Si O Si O O O Si Si O O O O O O Si Si O O O O O O Si Si O O O O O Si Si O O O O Si O Si O Si Hf O O Hf O O Hf Hf Hf O O Hf O O Hf O O O O O O Hf Hf O O Hf O O O O O O O O Hf O O Hf O O Hf Hf O O Hf O O O O O O Hf O Hf O O O Hf O O O Hf Hf Hf Hf O O O O O Hf Hf Ac O O O O Ac O O O O Ac Ac Pm O O O Ac Pm O Ac", "tags": "11101010101011101001100101010110001111101001011000011100110100110100000121111222111222112121221211121112111222122122121122212111121221212121222211111111111111111111", "positions_angstrom": [[10.516, 5.883, 11.788], [10.322, 2.544, 11.932], [10.361, 3.687, 15.667], [4.388, 4.452, 6.25], [1.106, 9.785, 11.998], [7.135, 4.186, 6.183], [9.789, 0.574, 13.385], [8.097, 5.47, 6.559], [4.302, 1.703, 14.424], [2.338, 1.19, 5.994], [6.565, 1.34, 9.971], [5.652, 2.505, 7.628], [5.514, 6.256, 9.257], [7.02, 6.544, 9.942], [9.285, 1.222, 11.974], [0.326, 8.301, 8.62], [7.83, 2.072, 12.217], [5.387, 7.601, 8.228], [7.51, 8.94, 7.161], [9.027, 0.23, 10.8], [2.302, 5.606, 13.766], [2.685, 3.723, 7.962], [7.8, 0.941, 7.752], [3.837, 2.02, 11.192], [9.202, 10.196, 5.606], [6.82, 2.613, 11.024], [0.176, 9.542, 5.937], [6.558, 5.197, 14.912], [9.549, 5.746, 5.858], [0.654, 10.082, 13.537], [3.256, 8.312, 11.598], [5.148, 8.707, 5.966], [6.307, 1.23, 8.399], [0.181, 9.492, 7.551], [1.706, 8.496, 11.202], [3.557, 1.858, 9.609], [9.453, 8.2, 9.424], [4.381, 6.01, 10.283], [8.114, 5.321, 9.727], [5.132, 10.328, 6.222], [9.94, 5.577, 13.236], [1.743, 5.409, 6.022], [5.978, 4.854, 8.464], [2.612, 2.928, 11.781], [0.517, 6.892, 7.829], [5.252, 2.84, 11.473], [4.64, 8.694, 12.377], [0.481, 6.482, 6.255], [0.49, 7.967, 5.47], [2.345, 2.781, 5.537], [3.814, 0.568, 5.677], [5.831, 9.217, 11.452], [1.587, 8.654, 9.589], [1.08, 4.78, 11.219], [2.765, 4.144, 6.392], [6.256, 7.944, 6.897], [7.53, 3.855, 10.293], [1.92, 0.545, 14.08], [8.501, 5.274, 8.134], [3.73, 0.673, 12.016], [6.557, 0.323, 5.559], [7.849, 10.387, 6.49], [3.543, 0.55, 13.669], [9.327, 5.683, 10.678], [1.267, 0.123, 5.365], [1.026, 2.568, 9.689], [5.297, 0.058, 7.848], [2.272, 2.344, 8.708], [1.971, 1.234, 7.578], [5.749, 4.013, 7.074], [7.004, 6.656, 6.279], [1.109, 3.205, 11.176], [10.442, 2.23, 23.837], [2.362, 0.357, 20.638], [7.398, 7.526, 20.53], [1.137, 5.836, 20.192], [9.855, 9.017, 18.704], [4.044, 3.979, 24.263], [2.602, 7.477, 22.742], [5.192, 5.727, 23.83], [3.622, 3.96, 18.658], [7.569, 1.946, 18.376], [3.75, 7.57, 16.529], [10.44, 5.729, 23.845], [6.442, 5.728, 22.245], [6.484, 0.477, 24.211], [1.165, 2.05, 20.159], [2.666, 3.873, 16.882], [9.292, 7.48, 24.272], [7.383, 5.879, 18.563], [9.296, 0.486, 24.271], [4.756, 8.798, 19.218], [9.293, 3.978, 24.267], [5.191, 9.225, 23.835], [0.871, 9.152, 20.151], [1.192, 9.222, 22.26], [10.422, 2.333, 18.616], [5.291, 7.732, 15.251], [7.569, 3.961, 20.53], [1.235, 3.981, 24.21], [5.212, 0.63, 20.021], [2.022, 5.981, 18.387], [9.928, 5.292, 19.422], [3.72, 9.226, 22.448], [10.359, 7.444, 20.566], [2.162, 9.187, 18.555], [3.424, 7.458, 18.489], [8.971, 2.23, 22.448], [1.236, 0.479, 24.21], [7.857, 7.479, 22.738], [6.371, 9.346, 15.576], [4.044, 7.477, 24.262], [10.443, 9.229, 23.847], [6.25, 5.523, 20.145], [8.97, 9.231, 22.461], [3.716, 5.728, 22.446], [9.03, 0.499, 18.712], [1.198, 2.228, 22.254], [4.996, 3.867, 20.411], [7.696, 0.523, 20.598], [1.19, 5.732, 22.258], [3.722, 2.226, 22.453], [6.485, 3.984, 24.21], [6.316, 2.344, 20.002], [4.044, 0.475, 24.266], [6.489, 9.416, 20.06], [7.298, 3.928, 15.67], [4.98, 5.46, 15.09], [2.121, 3.989, 20.445], [7.858, 0.48, 22.743], [2.436, 7.485, 20.564], [8.969, 5.73, 22.457], [6.484, 7.474, 24.206], [9.004, 7.105, 19.037], [7.855, 3.981, 22.738], [3.603, 0.12, 18.934], [5.191, 2.228, 23.842], [7.438, 9.579, 18.335], [6.445, 2.234, 22.26], [4.604, 5.864, 18.944], [1.234, 7.48, 24.22], [6.445, 9.224, 22.253], [2.606, 3.977, 22.737], [2.607, 0.476, 22.739], [1.418, 5.796, 15.807], [10.389, 0.442, 20.292], [0.758, 7.284, 11.649], [5.138, 7.4, 13.22], [4.154, 9.534, 13.766], [4.174, 5.181, 12.68], [7.101, 6.697, 15.371], [5.19, 2.842, 18.16], [2.621, 2.011, 18.788], [9.615, 6.755, 17.132], [8.787, 8.758, 16.011], [5.877, 1.316, 16.332], [8.933, 3.76, 13.906], [6.908, 4.802, 13.361], [9.554, 0.511, 16.765], [0.298, 8.905, 14.513], [8.782, 4.024, 17.707], [7.616, 9.147, 10.066], [3.83, 0.462, 17.029], [1.421, 1.847, 16.497]]}, "notes_on_the_results": {"known_limit": "Where our DFT code holds a lanthanide's 4f shell in the core, it uses pslibrary's PAW files with an added f projector. That projector was set by agreement with VASP, so a repeat in VASP isn't wholly independent. "}, "run_times": ["melt and quench of 2 cells with the learned potential PET-MAD, 64 runs (164 atoms): 2,032 to 6,404 s each on 4 vCPUs (AMD EPYC, Intel Xeon).", "r²SCAN relaxation in our DFT code, 127 runs (164 atoms): 385 to 2,608 s each on 16 vCPUs (AMD EPYC, Intel Xeon).", "HSE06 single point in our DFT code, 4 runs (164 atoms): 927 to 1,540 s each on 16 vCPUs (AMD EPYC)."]}